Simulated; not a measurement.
{"fragment": "Al(CH3CH(CH2)CH3)2Cp", "formula": "AlC13H23", "abbreviations": {"CH3CH(CH2)CH3": "isobutyl, C4H9", "Cp": "cyclopentadienyl, C5H5"}, "face": "Ni₂Al₃(10-11)", "about": "Part of a network of reactions for the thermal atomic layer deposition of Ni2Al3 on itself. The slab was cut from the crystal at rev-vdW-DF2's lattice (a = 4.023, c = 4.895 Å), and is 8.5 Å thick, with its lowest 56% of atoms held and Al outermost. In rev-vdW-DF2 it had the lowest surface energy of 27 endings of 9 low-index faces that aren't polar, each in its smallest cell, at chemical potentials midway between those of the film's equilibria with its two neighbouring solids. In rev-vdW-DF2's tests of this slab with Cl, CO and an adatom, a finer k-mesh than the energies' moved an energy of adsorption by up to 0.01 eV (0.9%), a wider cell (where the site was the same) by 0.01 eV (0.9%), and more held layers by 0.04 eV (2.9%), where the percentages are of those energies' mean size.", "method": "Plane-wave PAW DFT. rev-vdW-DF2 made the structures and vibrations, from starts that learned potentials proposed, and r²SCAN+rVV10, optB88-vdW and RPBE are single points on those structures. optB88-vdW is close kin to rev-vdW-DF2, so their agreement shows little, and RPBE has no dispersion, so it binds large fragments too weakly. A star marks what is adsorbed. Each fragment is alone in its cell on a clean face, where a film that grows is crowded and rough. Energies are electronic, with no zero-point energy unless they say so. The slab is Al96Ni48, with its lowest 80 atoms held, in a cell of 1.93 nm² by 27.5 Å, with a dipole correction. Its k-mesh is 2×2 shifted for structures and 3×3 for energies, which are extrapolated from a Gaussian smearing of 0.2 eV. Each energy had a search for lower electronic states. rev-vdW-DF2's also tested for a magnet, and the other methods have spin only where it found one. Free molecules and solids were relaxed in rev-vdW-DF2 too, in cells and meshes of their own, and each method has one cutoff for them and the slab. Atoms count as bonded within 1.22 times the sum of their covalent radii plus 0.1 Å, and hollows of different stacking aren't told apart. Wavenumbers are with the slab held still, so by the reduced mass the stretch of a bond to one of its atoms is too low, by up to about half where that atom is much the lighter.", "search": "The learned potential PET-MAD relaxed 112 starts, which were made by docking it at random sites. It then tried 96 changes to the lowest. Another learned potential relaxed 144 more starts. DFT relaxed 4 of the proposed structures.", "known_errors": ["Against 9 binding energies of H, O and small molecules on Ru, Rh and Ir, derived from measurements, the mean absolute error was 0.33 eV (29% of the mean size) in rev-vdW-DF2, 0.49 (43%) in r²SCAN+rVV10, 0.33 (29%) in optB88-vdW and 0.29 (25%) in RPBE. In rev-vdW-DF2, all of them were too strong. RPBE's error is mostly that of NH₃ and two alkanes, which it binds too weakly or not at all. In rev-vdW-DF2, 7 differences between them of over 0.2 eV (0.61 on average) were 25% off, and 100% had the right sign. So rev-vdW-DF2 missed our pass mark (0.2 eV and 25%, with differences under 50% off and 85% right in sign). Trends between faces are barely tested. No measured case had a halogen, a precursor or a large ligand, or was on Mo or a compound.", "In all 26 whole reactions that were checked against tabulated enthalpies (of metal halides, carbonyls and RuO₄), all four methods put the way from the gaseous precursor to the film too far uphill, by a mean 1.6 to 1.9 eV a molecule (47% to 57% of the mean size). Their spread doesn't show this error, and how it's shared among the steps is unknown.", "A random 75 early fragments were searched again, about three times as hard and from another seed. In rev-vdW-DF2 that found a state over 0.1 eV lower (3% of a mean formation energy) in 6 of them, by at most 0.8 eV. The larger ones among them had had about 50 to 65 starts on PET-MAD, where later ones have 112."], "first_starts_that_became_something_else_on_PET-MAD": {"Al(CH3CH(CH2)CH3)(Cp)* + CH3CH(CH2)CH3*": 7, "Al(Cp)* + 2 CH3CH(CH2)CH3*": 1}, "adsorption_energy_eV": {"reaction": "Al(CH3CH(CH2)CH3)2Cp(g) → Al(CH3CH(CH2)CH3)2(Cp)*", "rev-vdW-DF2": -2.06, "r²SCAN+rVV10": -2.16, "optB88-vdW": -2.16, "RPBE": -0.12, "range": "2.04 eV, 126% of their mean size (0.10 eV without RPBE)", "signs": "agree"}, "formation_energy_eV": {"reaction": "Al(solid) + 13 CH4(g) → Al(CH3CH(CH2)CH3)2(Cp)* + 14.5 H2(g)", "rev-vdW-DF2": 8.83, "r²SCAN+rVV10": 10.11, "optB88-vdW": 8.5, "RPBE": 12.74, "range": "4.24 eV, 42% of their mean size (1.61 eV without RPBE)", "signs": "agree"}, "desorption": {"about": "Whole, by detailed balance with an ideal gas, assuming that every collision sticks with no barrier, on 15 sites a nm². It may react sooner. The adsorbate's atoms vibrate harmonically on a rigid slab, with imaginary modes and those under 50 cm⁻¹ raised to that, which understates the entropy of what is loosely bound.", "°C": [200, 300, 400], "rev-vdW-DF2_zero_point_change_on_adsorbing_eV": -0.08, "free_energy_of_adsorption_at_10_Pa_eV": {"rev-vdW-DF2": [-0.56, -0.23, 0.09], "r²SCAN+rVV10": [-0.65, -0.33, -0.01], "optB88-vdW": [-0.65, -0.33, -0.01]}, "log10_rate_constant_per_s": {"rev-vdW-DF2": [-2.2, 1.7, 4.3], "r²SCAN+rVV10": [-3.2, 0.8, 3.6], "optB88-vdW": [-3.2, 0.8, 3.6], "range": [1.0, 0.9, 0.7]}, "unbound_at_this_structure_or_too_weakly_bound_for_a_rate_in": ["RPBE"]}, "in_rev-vdW-DF2": {"bonded": "Al to 2 Al; C to 1 Al (×4)", "bonds_to_the_slab_Å": {"Al1–Al(s)": [2.69, 2.79], "C28–Al(s)": [2.5], "C30–Al(s)": [2.09], "C32–Al(s)": [2.17], "C34–Al(s)": [2.07]}, "own_bonds_Å": {"Al1–C2": 2.01, "C2–C5": 1.54, "C5–C7": 1.53, "C5–C11": 1.53, "Al1–C15": 2.0, "C15–C18": 1.54, "C18–C20": 1.53, "C18–C24": 1.53, "C28–C30": 1.49, "Al1–C32": 2.36, "C30–C32": 1.56, "C32–C34": 1.57, "C28–C36": 1.38, "C34–C36": 1.48}, "bader_charge_e": -1.9, "bader_charges_e": {"Al1": 1.78, "C2": -0.63, "C5": 0.08, "C7": 0.01, "C11": 0.02, "C15": -0.66, "C18": 0.09, "C20": 0.02, "C24": 0.02, "C28": -0.22, "C30": -0.53, "C32": -0.74, "C34": -0.53, "C36": -0.15}, "work_function_eV": {"clean": 3.88, "with_it": 3.75}, "largest_move_of_a_slab_atom_Å": 0.31, "wavenumbers_cm-1": "32 37 48 52 67 74 81 97 104 116 126 161 167 195 216 227 230 242 247 263 275 311 328 342 351 374 383 411 424 536 558 568 590 628 641 677 736 761 803 807 817 829 881 885 896 903 926 936 936 940 947 979 984 988 1003 1035 1043 1065 1074 1129 1141 1147 1152 1154 1171 1179 1205 1243 1250 1277 1295 1302 1306 1337 1345 1359 1361 1375 1391 1420 1428 1429 1435 1442 1445 1448 1450 1470 2605 2766 2806 2864 2880 2892 2897 2915 2920 2929 2931 2954 2961 2974 2978 2980 2982 2984 2985 2990 2996 3068 3095", "poses_and_their_eV_above_it_on_the_structures_mesh": [["Al to 2 Al; C to 1 Al (×4)", 0.0], ["Al to 2 Al; C to 1 Al (×5)", 0.05], ["Al to 3 Al; C to 1 Al (×4)", 0.14], ["Al to 3 Al; C to 1 Al (×4)", 0.24]], "structure_Å": "Al1 0.00 0.00 2.45; C2 -0.94 1.16 3.80; H3 -0.15 1.77 4.29; H4 -1.32 0.49 4.58; C5 -2.08 2.08 3.32; H6 -1.85 2.41 2.27; C7 -3.40 1.31 3.27; H8 -3.70 1.01 4.29; H9 -4.21 1.93 2.85; H10 -3.31 0.40 2.67; C11 -2.22 3.36 4.15; H12 -1.28 3.94 4.14; H13 -2.45 3.11 5.20; H14 -3.02 4.00 3.76; C15 0.74 -1.77 3.05; H16 0.88 -2.42 2.16; H17 -0.08 -2.27 3.61; C18 2.03 -1.81 3.89; H19 2.83 -1.30 3.32; C20 1.85 -1.08 5.23; H21 1.05 -1.56 5.82; H22 2.78 -1.12 5.83; H23 1.58 -0.03 5.10; C24 2.49 -3.25 4.13; H25 3.42 -3.29 4.71; H26 1.72 -3.82 4.69; H27 2.66 -3.78 3.17; C28 2.71 3.58 2.35; H29 2.72 4.63 2.63; C30 1.48 2.82 2.04; H31 0.63 3.07 2.69; C32 1.92 1.32 2.11; H33 1.71 0.95 3.14; C34 3.49 1.36 2.06; H35 3.97 0.62 2.72; C36 3.82 2.76 2.38; H37 4.83 3.10 2.63; Al(s) -1.22 0.00 0.06; Al(s) 1.44 0.56 0.14; Al(s) 3.59 3.91 0.03; Al(s) 0.93 3.28 0.07; Al(s) 4.27 1.04 0.17"}, "notes_on_the_results": {"doubts": ["It has a ring that lies on the slab, and holds its Al by only one carbon, so it's well on the way to splitting."]}, "run_times": ["a search for a fragment's poses with the learned potential PET-MAD (181 atoms): 3,200 s on 16 vCPUs (Intel Xeon).", "relaxations with a learned potential, and not DFT (181 atoms): 54 s on one shared H100.", "rev-vdW-DF2 relaxation of a slab, 5 runs (144 to 181 atoms): 128 to 1,176 s each on 16 vCPUs (AMD EPYC, Intel Xeon).", "rev-vdW-DF2 single point on a slab, with a search for lower electronic states, 2 runs (144 atoms): 99 to 707 s each on 16 vCPUs (AMD EPYC, Intel Xeon).", "r²SCAN+rVV10 single point on a slab, with a search for lower electronic states, 2 runs (144 to 181 atoms): 380 to 745 s each on 16 vCPUs (Intel Xeon).", "optB88-vdW single point on a slab, with a search for lower electronic states, 2 runs (144 to 181 atoms): 102 to 265 s each on 16 vCPUs (AMD EPYC, Intel Xeon).", "RPBE single point on a slab, with a search for lower electronic states, 2 runs (144 to 181 atoms): 76 to 230 s each on 16 vCPUs (AMD EPYC, Intel Xeon).", "a run of the DFT code that needed more memory, 2 runs (181 atoms): 303 to 1,023 s each on 16 vCPUs (AMD EPYC, Intel Xeon).", "rev-vdW-DF2 single point on a slab, with a search for lower electronic states, 2 runs (181 atoms): 258 to 331 s each on 32 vCPUs (AMD EPYC).", "rev-vdW-DF2 force constants of an adsorbate by finite differences in the DFT code, 7 runs (181 atoms): 1,462 to 3,875 s each on 16 vCPUs (AMD EPYC, Intel Xeon)."]}